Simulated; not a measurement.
{"formula": "Ta4Rh5Sb5", "space_group": "I-4", "property": "surface energy and band edges", "of": {"face": "(1 2 0)", "termination": "Ta4Rh5Sb5, with Ta4Rh5Sb5 at 2.16 Å beneath it as cut"}, "method": {"name": "r²SCAN on a slab, with HSE06 for the band edges that are marked so", "program": "dft", "known_error": "In our tests on ten faces, ionisation energies were on average 0.4 eV off in HSE06 and 0.8 in r²SCAN, and up to 1.1 and 1.7 too low (MgO), and seven faces' affinities 0.3 and 0.4 eV off on average, and up to 0.9 and 1.2; the surface energy is untested."}, "notes": ["The band edges given are the crystal's own.", "The surface stress is rough: in our test on one face of a metal, it went from 0.8 to 1.9 N/m with the mesh and the thickness.", "The slab is bare and stoichiometric. A learned potential (PET-OMat) chose its cut and starting positions, from which r²SCAN relaxed it, with its middle held. A reconstruction may have been missed.", "The values leave out spin–orbit coupling."], "caution": "Some of these results are doubtful; see the notes after them.", "values": {"surface_energy_J_per_m2": 1.76, "ionisation_energy_eV": 4.86, "electron_affinity_eV": 3.68, "ionisation_energy_hse06_eV": 5.0, "electron_affinity_hse06_eV": 3.42, "work_function_eV": 4.41, "gap_at_face_eV": 0.0, "tensile_surface_stress_averaged_over_directions_N_per_m": 2.0, "outer_atoms_move_out_from_slab_middle_A": {"Sb": {"least": -0.1, "greatest": 0.32}, "Rh": {"least": -0.42, "greatest": -0.05}, "Ta": -0.13}}, "structure": {"cell": {"a": 9.673, "c": 6.176}, "sites": [["Ta", "8g", 0.0981, 0.1995, 0.2538], ["Rh", "2a", 0, 0, 0], ["Rh", "8g", 0.1082, 0.7142, 0.4778], ["Sb", "2c", 0, 0.5, 0.25], ["Sb", "8g", 0.0898, 0.2154, 0.7573]], "relaxed_in": "r²SCAN", "starting_structure": "a calculated one from the Open Quantum Materials Database", "slab": {"atoms": 112, "thickness_A": 17.3, "surface_cell": {"a": 6.18, "b": 21.63, "gamma": 90.0}}}, "ground_state": {"method": "r²SCAN", "program": "dft", "energy_above_hull_meV_per_atom": 0, "magnetic_order": "none"}, "notes_on_the_results": {"notes": ["The face has states of its own at the Fermi level. Moments or a larger reconstruction could open a gap and lower the energy.", "The band edges in HSE06 rest on its gap for the crystal, of 1.58 eV. In our tests on eight semiconductors of Ru or Ir, HSE06's gaps were 0.3 eV wider than measured on average, and r²SCAN's were the nearer in six.", "HSE06 was run on a mesh that is coarse for a slab with no gap, so its band edges are less sure.", "The cut breaks 12.0 Ta–Sb (3.02 to 3.21 Å), 7.5 Rh–Sb (2.60 to 2.71 Å) and 6.0 Ta–Rh (2.57 to 2.66 Å) bonds per nm², for the two new faces together.", "The remaining notes are on the crystal's structure and ground state.", "Without spin–orbit coupling, a narrow gap in r²SCAN of a compound of Sb, Te, Hg or Tl can be too wide as well as too narrow."]}, "run_times": {"this_property": ["The learned potential PET-OMat, first guess at the structure, which DFT may not use (14 atoms): 8 s on 4 vCPUs (AMD EPYC).", "The learned potential PET-OMat, screening and relaxations of candidate slabs, 3 runs (at most 128 atoms): from 43 s (1 face) to 5.6 min (15 faces) on 16 vCPUs, summing to 7.2 min.", "r²SCAN single point, 31 runs: from 19 s (28 atoms, 24 k-points) to 18 min (112 atoms, 32 k-points, cell with vacuum) on 16 vCPUs, summing to 1.8 h.", "r²SCAN single point, 2 runs (14 atoms): 27 s (48 k-points) and 38 s (72 k-points) on 4 vCPUs (Intel Xeon).", "r²SCAN relaxation in a fixed cell, 16 runs (cell with vacuum): from 38 s (70 atoms, 3 k-points, 6 steps) to 21 min (112 atoms, 15 k-points, 5 steps) on 16 vCPUs, summing to 75 min.", "HSE06 single point with band energies (14 atoms, 81 k-points, bands at 5 k-points): 2.7 min on 16 vCPUs (Intel Xeon).", "r²SCAN single point with band energies, 2 runs (14 atoms, bands at 1 k-point): 13 s (45 k-points) and 18 s (81 k-points) on 4 vCPUs (Intel Xeon).", "r²SCAN single point with band energies, 2 runs (84 atoms, cell with vacuum): 8.5 min (15 k-points, bands at 14 k-points) and 9.4 min (12 k-points, bands at 17 k-points) on 16 vCPUs (Intel Xeon).", "HSE06 single point, 6 runs (cell with vacuum): from 4.2 min (56 atoms, 6 k-points) to 31 min (70 atoms, 6 k-points) on 16 vCPUs, summing to 81 min.", "Together these used 78 vCPU-hours.", "These runs were for 6 cuts of its faces together."]}}